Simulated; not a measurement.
{"formula": "Ba2CaSeO6", "space_group": "Fm-3m", "property": "Seebeck coefficient against doping and temperature", "of": {"carriers": "electrons"}, "method": {"name": "Boltzmann equation at a constant relaxation time, on HSE06's bands with spin–orbit coupling, as our own script fitted them to its levels and r²SCAN's", "program": "The DFT code and BoltzTraP2 26.3.1", "known_error": "In our only tests with gaps over 1 eV in r²SCAN, on three oxides and TiCoSb, whose gaps reach 2.2 eV, it fell short of all 14 measured coefficients, typically by a third."}, "notes": ["BoltzTraP2 interpolated the bands from 62 k-points that symmetry leaves distinct, and misses further points near the edges by about 1 meV.", "Each mass is that of one parabolic band with as many electrons and the same conductivity or Seebeck coefficient.", "While one sign of carrier conducts, the coefficient depends on how the relaxation time changes with energy, and not on its length. The second set of values has scattering in proportion to the density of states, which in doped crystals missed measurements by more, nearly always falling short, and sometimes had the wrong sign.", "Doping only moves the Fermi level in the static crystal's bands, which is crude at 10²¹ per cm³. Phonon drag and polarons are left out, and whether the crystal can be so doped or so heated isn't calculated.", "The remaining notes are on the crystal's structure and ground state.", "The gap in r²SCAN is typically 20 to 30% too narrow, by our tests."], "caution": "Some of these results are doubtful; see the notes after them.", "structure": {"cell": {"a": 8.203}, "sites": [["Ba", "8c", 0.25, 0.25, 0.25], ["Ca", "4a", 0, 0, 0], ["Se", "4b", 0.5, 0.5, 0.5], ["O", "24e", 0.2785, 0, 0]], "relaxed_in": "r²SCAN", "starting_structure": "a calculated one from the Materials Project"}, "values": {"net_doping_per_cm3": [1e+18, 1e+19, 1e+20, 1e+21], "seebeck_coefficient_microvolt_per_K": {"300 K": [-406, -215, -71, -39], "600 K": [-498, -302, -129, -69], "900 K": [-559, -363, -182, -94]}, "seebeck_coefficient_with_scattering_by_density_of_states_microvolt_per_K": {"300 K": [-354, -169, -41, 36], "600 K": [-443, -249, -82, 37], "900 K": [-494, -298, -116, 22]}, "conductivity_over_relaxation_time_1e18_per_ohm_m_s": {"300 K": [0.054, 0.53, 4.9, 31], "600 K": [0.05, 0.5, 4.7, 30], "900 K": [0.046, 0.46, 4.3, 29]}, "fermi_level_above_the_conduction_band_bottom_eV": {"300 K": [-0.06, 0.01, 0.14, 0.5], "600 K": [-0.17, -0.04, 0.12, 0.47], "900 K": [-0.31, -0.13, 0.09, 0.43]}, "conductivity_mass_in_electron_masses": {"300 K": [0.53, 0.53, 0.58, 0.9], "600 K": [0.56, 0.57, 0.61, 0.93], "900 K": [0.61, 0.61, 0.66, 0.99]}, "seebeck_mass_in_electron_masses": {"300 K": [0.51, 0.51, 0.52, 1.3], "600 K": [0.52, 0.52, 0.54, 1.2], "900 K": [0.56, 0.56, 0.59, 1.1]}, "highest_power_factor_over_relaxation_time_1e10_W_per_m_K2_s": {"300 K": 4.7, "600 K": 14, "900 K": 25}, "doping_at_that_power_factor_per_cm3": {"300 K": 1e+21, "600 K": 1e+21, "900 K": 1e+21}, "seebeck_coefficient_at_that_power_factor_microvolt_per_K": {"300 K": -39, "600 K": -69, "900 K": -94}, "with_a_coefficient_of_at_least_100_microvolt_per_K": {"highest_power_factor_over_relaxation_time_1e10_W_per_m_K2_s": {"300 K": 2.9, "600 K": 7.8, "900 K": 22}, "doping_at_that_power_factor_per_cm3": {"300 K": 3e+19, "600 K": 9e+19, "900 K": 7e+20}, "seebeck_coefficient_at_that_power_factor_microvolt_per_K": {"300 K": -137, "600 K": -134, "900 K": -100}}, "gap_of_these_bands_eV": 4.26}, "ground_state": {"method": "r²SCAN", "program": "dft", "energy_above_hull_meV_per_atom": 0, "magnetic_order": "none"}, "notes_on_the_results": {"notes": ["The bands are r²SCAN's, corrected by a fit to HSE06's own levels at 52 k-points. Near the edges the fit misses a point that is left out of it by about 1 meV, on average.", "The bands have a gap of 4.26 eV, against a gap of 3.07 eV in r²SCAN with spin–orbit coupling.", "Within 0.3 eV of their bottom, the conduction bands have minima at Γ (one valley).", "The highest power factor is sought among the dopings of 10¹⁷ to 10²¹ per cm³ that give the coefficient the carriers' own sign, and leave the Fermi level within 0.5 eV of the gap. At 300, 600 and 900 K it is still rising at one of those limits. At 300, 600 and 900 K its coefficient is under 100 μV/K in size, so the carriers' own conduction of heat would leave a poor thermoelectric."]}, "run_times": {"this_property": ["r²SCAN+SOC single point with band energies, 5 runs (10 atoms, 4×4×4 k-mesh): from 10 s (bands at 4 k-points) to 18 s (bands at 20 k-points) on 4 vCPUs (AMD EPYC), summing to 61 s.", "r²SCAN+SOC single point with band energies (10 atoms, 4×4×4 k-mesh, bands at 59 k-points): 10 s on 16 vCPUs (AMD EPYC).", "Gaussian-process model of a hybrid's correction to the bands, 3 runs: 1 to 2 s each on 4 vCPUs (AMD EPYC), summing to 5 s.", "HSE06+SOC single point with band energies, 2 runs (10 atoms, 3×3×3 k-mesh, light settings): 38 s (bands at 20 k-points) and 45 s (bands at 28 k-points) on 16 vCPUs (AMD EPYC).", "BoltzTraP2, band interpolation and Boltzmann transport (10 atoms, 7 bands, 62 irreducible k-points): 6 s on 4 vCPUs (AMD EPYC).", "BoltzTraP2, band interpolation and search for valleys (10 atoms, 7 bands, 62 irreducible k-points): 4 s on 4 vCPUs (AMD EPYC).", "Together these used 30 vCPU-minutes."]}}